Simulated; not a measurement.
{"material": "A free film of monoclinic (P2₁/c) Hf0.5Zr0.5O2 with (001) faces, 4 layers of cations thick, at its crystal's own lattice, bare", "series": ["A free film of monoclinic (P2₁/c) Hf0.5Zr0.5O2 with (001) faces, at its crystal's own lattice, bare. What changes is the thickness.", "A free film of a compound in the phase monoclinic (P2₁/c) with (001) faces, 4 layers of cations thick, at its crystal's own lattice, bare. What changes is the compound.", "A free film of monoclinic (P2₁/c) Hf0.5Zr0.5O2 with (001) faces, 4 layers of cations thick, bare. What changes is the strain.", "A free film of monoclinic (P2₁/c) Hf0.5Zr0.5O2 with (001) faces, 4 layers of cations thick, at its crystal's own lattice, with both faces ended alike. What changes is the ending.", "A free film of Hf0.5Zr0.5O2 with faces that come from the fluorite cube's {100}, 4 layers of cations thick, at its crystal's own lattice, bare. What changes is the phase and its face."], "method": "Plane-wave PAW DFT in VASP 6.6.1, with static nuclei and a 600 eV cutoff, on a neutral periodic film of Hf4Zr4O16 with 14 Å of vacuum and a dipole correction. It was cut from the crystal's r²SCAN+rVV10 structure (indexed on a cell of 5.109, 5.208 and 5.269 Å at 90.0°, 99.2° and 90.0°), with a face of 5.109 × 5.208 Å at 90.0°. Hf and Zr fill alternate planes, which cross the film. Energies are on a 2×2 k-mesh that is shifted off Γ. Levels are on a 2×2 one with Γ, which can miss a band's edge, and so are HSE06's energies, as differences from r²SCAN+rVV10's. One-shot HSE06 is HSE06's energy and levels on r²SCAN+rVV10's orbitals, without self-consistency. There is no vibrational energy, substrate or electrode. The learned potential PET-MAD, with an electrostatic term of ours, relaxed 324 arrangements of a face on 1 cut between the layers of cations, with the inside held, and then 10 whole films. It also relaxed 3 starts made from the forms that like films take at another thickness or strain, in a smaller cell or in a like compound, or from its own with Hf and Zr exchanged. With steps from PET-MAD, r²SCAN+rVV10 relaxed 1 structure. No larger cell was searched, and no other phase unless this film or a like one fell into it. Every atom was free, with no symmetry. The other functionals' values are single points on that structure and on its crystal's. By our own marks, a film keeps its phase if at most a twentieth of its middle layers' bonds break, as few are new, and as vectors they lie within 0.42 Å of the crystal's on average. A bond that moves by over 1.2 Å counts as broken.", "known_errors": ["r²SCAN+rVV10's bare surface energies, as means over Wulff shapes, against 17 measured on oxides, nearly all by calorimetry on powders: 28% off on average (our mark is 25%), and 7 are too large in size; the changes between them are 79% off (mark 50%), and 37 of 49 go the right way. This missed our marks. The measurements disagree too: monoclinic ZrO2 has 3.45 J/m² by its heat of solution (Radha et al., 2009), and 1.93 by that of adsorbing water (Drazin and Castro, 2015).", "r²SCAN+rVV10's shifts of the outer atoms, against 18 from diffraction on TiO2, Al2O3, MgO and ZnO: 64% off on average (our mark is 40%), and 12 are too large in size; 16 of 18 have the right sign. This missed our marks.", "The crystals' ionisation energies in HSE06, one-shot or self-consistent, against 9 from photoemission on oxides and GaN: 7% off on average (our mark is 10%), and 3 are too large in size; the changes between them are 71% off (mark 50%), and 24 of 27 go the right way. This missed our marks.", "A search with twice the effort, from another seed, found a lower form, by over 0.02 J/m², in 0 of 40 bare films that keep their phase. The largest gain was 0.00 J/m², or 0% of their mean surface energy.", "The records give the forms so found, but a film with no such start may have missed as much.", "In PBEsol, Quantum ESPRESSO's energies for each area differ from VASP's by 1.1% on average, in 82 of our bare films.", "On average over the 306 of our bare Hf0.5Zr0.5O2 films that had both, one-shot HSE06 differs from self-consistent HSE06 by 0.2% in the energy for each area, +0.05 eV (+0.6%) in the ionisation energy and +0.13 eV (+2.4%) in the gap."], "thickness_at_the_crystal's_density_nm": 1.04, "r²SCAN+rVV10_phase": "Of the 42 bonds that its middle has as cut, it has broken 0, and it has made 0 new. As vectors they lie 0.27 Å from the crystal's. The coordination there is 6.1. So it keeps its phase.", "energies": {"about": "The film's energy over that of its crystal, for the area of its two faces, so it's their mean.", "surface_energy_J_per_m2": {"r²SCAN+rVV10": 1.892, "r²SCAN": 1.642, "PBEsol": 1.596, "LDA": 1.886, "one-shot HSE06": 1.517, "HSE06": 1.515, "spread_as_percent_of_the_main_value": 20}, "the_compound's_usual_phase": "monoclinic (P2₁/c)", "the_film's_energy_over_that_phase's_crystal_meV_per_cation": {"r²SCAN+rVV10": 785.8, "r²SCAN": 682.0, "PBEsol": 662.7, "LDA": 783.4, "one-shot HSE06": 629.8, "HSE06": 629.0}, "its_own_crystal's_part_of_that_meV_per_cation": {"r²SCAN+rVV10": 0.4, "r²SCAN": 0.3, "PBEsol": 0.1, "LDA": 0.3, "one-shot HSE06": 0.1, "HSE06": 0.1}}, "r²SCAN+rVV10_stress": {"about": "The film's stress beyond its crystal's, as the mean of its two faces. It's positive where a face would shrink, and x is along the cell's first axis.", "surface_stress_N_per_m": {"xx": 2.86, "yy": 4.16, "xy": 5.53}}, "levels_eV": {"the_top's_vacuum_over_the_bottom's": {"r²SCAN+rVV10": 0.05, "r²SCAN": 0.05, "PBEsol": 0.05, "LDA": 0.04, "HSE06": 0.04}, "about_the_edges": "Against the vacuum beside each face. The film's own edges are its last filled and first empty levels, wherever in the film they lie. The crystal's edges are those of the bulk, placed by the mean potential at the middle layers' cations, so they leave out surface states and confinement.", "the_film's_own_edges": {"r²SCAN+rVV10": {"top": {"ionisation_energy": 7.35, "electron_affinity": 3.38}, "bottom": {"ionisation_energy": 7.31, "electron_affinity": 3.33}, "gap": 3.98}, "one-shot HSE06": {"top": {"ionisation_energy": 8.12, "electron_affinity": 2.92}, "bottom": {"ionisation_energy": 8.07, "electron_affinity": 2.88}, "gap": 5.2}, "HSE06": {"top": {"ionisation_energy": 8.07, "electron_affinity": 2.98}, "bottom": {"ionisation_energy": 8.02, "electron_affinity": 2.94}, "gap": 5.08}}, "the_crystal's_edges": {"r²SCAN+rVV10": {"top": {"ionisation_energy": 7.74, "electron_affinity": 3.42}, "bottom": {"ionisation_energy": 7.69, "electron_affinity": 3.37}, "gap": 4.32}, "one-shot HSE06": {"top": {"ionisation_energy": 8.48, "electron_affinity": 2.97}, "bottom": {"ionisation_energy": 8.43, "electron_affinity": 2.92}, "gap": 5.51}, "HSE06": {"top": {"ionisation_energy": 8.46, "electron_affinity": 3.04}, "bottom": {"ionisation_energy": 8.41, "electron_affinity": 3.0}, "gap": 5.41}}}, "r²SCAN+rVV10_structure": {"about": "Coordinations are Hoppe's effective ones, with their weighted bond lengths. An anion's charge is Bader's, with its hydrogens'. A face's anions are those down to 1.2 Å under its outer layer of cations.", "space_group_within_0.05_A": "P1", "its_cut_leaves_two_like_faces": true, "the_crystal": {"coordination": 6.7, "bond_A": 2.134, "bader_charge_e": 2.66, "anions": ["4 O on 3 cations at 2.09 Å, -1.31 e", "4 O on 4 cations at 2.20 Å, -1.36 e"]}, "layers_of_cations_from_the_top": {"coordination": [4.8, 6.1, 6.0, 4.8], "bond_A": [2.056, 2.114, 2.112, 2.057], "bader_charge_e": [2.6, 2.66, 2.66, 2.6]}, "spacings_between_them_A": [2.656, 2.656, 2.653], "their_changes_from_the_crystal's_percent": [2.1, 2.1, 2.0], "each_face's_anions_and_any_foreign_ones_inside": {"top": ["2 O on 2 cations at 2.03 Å, -1.28 e", "1 O on 3 cations at 2.06 Å, -1.29 e", "1 O on 4 cations at 2.25 Å, -1.36 e"], "bottom": ["2 O on 2 cations at 2.03 Å, -1.27 e", "1 O on 3 cations at 2.06 Å, -1.29 e", "1 O on 4 cations at 2.25 Å, -1.36 e"]}, "cell_A": [[5.109, 0.0, 0.0], [0.0, 5.208, 0.0], [0.0, 0.0, 24.0]], "fractional_positions": {"O": "0.5564 0.7003 0.7074; 0.0990 0.1959 0.6972; 0.0458 0.7021 0.6382; 0.6319 0.2410 0.6240; 0.5750 0.7549 0.5991; 0.1746 0.2977 0.5837; 0.1098 0.7984 0.5282; 0.7144 0.2490 0.5102; 0.6432 0.7399 0.4896; 0.2528 0.1942 0.4731; 0.1907 0.6887 0.4167; 0.7798 0.2293 0.4010; 0.7284 0.7419 0.3757; 0.3149 0.2831 0.3632; 0.2713 0.7935 0.3033; 0.8063 0.2769 0.2926", "Zr": "0.7993 0.9485 0.6712; 0.8652 0.5360 0.5623; 0.9486 0.9491 0.4515; 0.0352 0.5302 0.3374", "Hf": "0.3289 0.4561 0.6611; 0.4165 0.0388 0.5486; 0.4965 0.4514 0.4381; 0.5642 0.0384 0.3311"}}, "run_times": ["a crystal's r²SCAN+rVV10 relaxation in VASP, with steps from PET-MAD, 6 runs (12 to 24 atoms): 246 to 776 s each on 16 vCPUs (AMD EPYC, Intel Xeon).", "a search of the faces with the learned potential PET-MAD, 2 runs (24 atoms): 101 to 379 s each on 16 vCPUs (AMD EPYC, Intel Xeon).", "a film's r²SCAN+rVV10 relaxation in VASP, with steps from PET-MAD (24 atoms): 260 s on 16 vCPUs (Intel Xeon).", "relaxations with the learned potential PET-MAD (24 atoms): 19 s on 8 vCPUs (AMD EPYC).", "a film's single points in VASP, in r²SCAN+rVV10, r²SCAN, PBEsol and the LDA, with Bader's charges by critic2 (24 atoms): 417 s on 16 vCPUs (AMD EPYC).", "a film's one-shot HSE06 single point in VASP, after one in r²SCAN+rVV10 (24 atoms): 246 s on 16 vCPUs (AMD EPYC).", "a film's HSE06 single point in VASP, after one in r²SCAN+rVV10 (24 atoms): 1,268 s on 16 vCPUs (AMD EPYC).", "a crystal's single points in VASP, in r²SCAN+rVV10, r²SCAN, PBEsol and the LDA, with Bader's charges by critic2 (12 atoms): 230 s on 8 vCPUs (AMD EPYC).", "a crystal's one-shot HSE06 single point in VASP, after one in r²SCAN+rVV10, 3 runs (12 atoms): 151 to 210 s each on 8 vCPUs (AMD EPYC).", "a crystal's HSE06 single point in VASP, after one in r²SCAN+rVV10 (12 atoms): 619 s on 16 vCPUs (Intel Xeon).", "a crystal's single points in VASP, in r²SCAN+rVV10, r²SCAN, PBEsol and the LDA, with Bader's charges by critic2, 2 runs (12 atoms): 261 to 322 s each on 16 vCPUs (AMD EPYC).", "a crystal's HSE06 single point in VASP, after one in r²SCAN+rVV10, 2 runs (12 atoms): 861 to 929 s each on 32 vCPUs (AMD EPYC)."]}